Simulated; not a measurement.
{"formula": "Ba3Ti2O7", "space_group": "Fmm2", "property": "point defect", "of": {"defect": "Ti vacancy"}, "method": {"name": "HSE06 supercell at one k-point, with the atoms held where r²SCAN left them after a search in PBEsol, and corrected for its size", "program": "VASP 6.6.1, with our DFT code for the band gap and the permittivities, and pydefect 0.10.1 for the correction", "known_error": "This sort of defect wasn't checked systematically, but donors' levels deeper than 0.1 eV were 0.3 eV from measured ones on average, and anion vacancies' 0.5 eV; it binds localised holes less deeply than our study in r²SCAN, by up to 2 eV in the widest gaps."}, "notes": ["Charges from +2 to −4 were calculated, in a supercell of 108 atoms whose images lie 12.1 Å apart. There, at one mean-value k-point, away from Γ, VASP relaxed 59 defect structures with PBEsol, and then, with r²SCAN, the best at each charge that the defect held. A relaxation stops, often at its first step in the second functional, once it is predicted to gain under 4 meV more in the first or 8 meV in the second, and that gain is counted. One that runs out of steps may have up to 50 meV left. The size correction (after Kumagai and Oba) uses a static permittivity of 27 to 50 by axis.", "At a charge of −2 or above, the vacancy's holes can bond the anions around it in many ways. So further starting structures brought those anions together, or moved one towards the empty site. The most promising new structures, if any, were also relaxed in r²SCAN, and count where it finds them clearly lower. A still lower one isn't ruled out.", "Only the nearest neighbours are listed, so longer bonds may be left out.", "In such a compound of Ti, HSE06's gap may be too wide as well as too narrow, and the levels' depths err with it.", "The remaining notes are on the crystal's structure and ground state.", "The gap in r²SCAN is typically 20 to 30% too narrow, by our tests."], "caution": "Some of these results are doubtful; see the notes after them.", "structure": {"cell": {"a": 5.697, "b": 21.234, "c": 5.714}, "sites": [["Ba", "4a", 0, 0, 0], ["Ba", "8c", 0, 0.1835, 0.0014], ["Ti", "8c", 0, 0.095, 0.4882], ["O", "4a", 0, 0, 0.5147], ["O", "8c", 0, 0.1861, 0.5142], ["O", "16e", 0.245, 0.0945, 0.2659]], "relaxed_in": "r²SCAN", "starting_structure": "a calculated one from the Materials Project"}, "values": {"host_band_gap_eV": 3.87, "stable_charges": [2, 0, -3, -4], "further_charges_may_be_stable": true, "transition_levels": [{"charges": "+2/0", "above_valence_band_eV": 1.07, "below_conduction_band_eV": 2.8}, {"charges": "0/-3", "above_valence_band_eV": 1.44, "below_conduction_band_eV": 2.43}, {"charges": "-3/-4", "above_valence_band_eV": 1.49, "below_conduction_band_eV": 2.38}]}, "ground_state": {"method": "r²SCAN", "program": "our DFT code", "energy_above_hull_meV_per_atom": 5, "magnetic_order": "none"}, "notes_on_the_results": {"notes": ["VASP then ran HSE06 on eight of the defect's structures and on the perfect cell, with the atoms held. Those are the states that were stable in r²SCAN or might become so, and the hybrid hasn't tested any other charge. The valence-band top is the perfect cell's highest level, moved by r²SCAN's step from its k-point to the true top, and the gap of 3.9 eV is HSE06's by our DFT code.", "As the Fermi level rises through the gap, the defect's charge goes from +2 to 0, then −3, then −4. (+2/0) lies 1.07 eV above the valence-band top and 2.80 eV below the conduction-band bottom. It takes more than one electron at once (negative U), and there the charge +1 lies 0.19 eV higher. (0/−3) lies 1.44 eV above the valence-band top and 2.43 eV below the conduction-band bottom. It takes more than one electron at once, but there the charge −1 lies 0.10 eV higher and −2 lies 0.00 eV higher, so near that a negative U isn't shown. (−3/−4) lies 1.49 eV above the valence-band top and 2.38 eV below the conduction-band bottom.", "Counting from the valence-band top, the study from r²SCAN's energies, in the same gap, has (+2/0) at 0.99 eV; (0/−3) unsettled at 1.28 eV; (−3/−4) at 1.70 eV. That study's energy at a charge of −3 isn't plain r²SCAN's, whose self-interaction tends to spread a carrier. The trapped hole's energy is taken from its orbital, as calculated in the same structure without that carrier.", "At a charge of −4, its 6 nearest O (at first 1.89 to 2.15 Å away) move by 0.2 to 0.5 Å outwards. At a charge of −3, with one unpaired electron and 85% of the atoms' spin on one O, its 6 nearest O (at first 1.89 to 2.15 Å away) move by 0.2 to 0.4 Å outwards. At a charge of 0, one O atom nearby moves 1.7 Å, into the empty site, and then has 2 O at 1.46 to 1.50 Å. At a charge of +2, one O atom nearby moves 1.8 Å, into the empty site, and then has 2 O at 1.40 to 1.51 Å, while one other O atom moves 1.2 Å, and 4 atoms have between them formed 3 O–O bonds of 1.40 to 1.51 Å.", "At a charge of −1, HSE06 leaves a force of 1.4 eV/Å, net of any in the perfect cell, on an atom of a localised state that misses being stable by 0.10 eV, so that state might gain up to some tenths of an eV by relaxing. With self-interaction taken out, the study in r²SCAN traps a hole 1.70 eV from the valence-band top, at a charge of −3. Methods can differ by half an eV or more on such a carrier, even on one structure."]}, "run_times": {"this_property": ["Our DFT code, r²SCAN single point (12 atoms, 64 k-points): 15 s on 4 vCPUs (Intel Xeon Platinum 8375C).", "Our DFT code, HSE06 single point with band energies (12 atoms, 64 k-points, bands at 2 k-points): 19 min on 16 vCPUs (AMD EPYC).", "Our DFT code, r²SCAN single point with band energies (12 atoms, 135 k-points, bands at 4 k-points): 16 s on 4 vCPUs (AMD EPYC).", "Our DFT code, r²SCAN DFPT Γ-point phonons, permittivity and Born charges with their ground state (12 atoms, 96 k-points, further k-points of its own for the field's response): 36 s on 16 vCPUs (AMD EPYC).", "pydefect, finite-size charge corrections, 63 runs: 2 to 6 s each on 4 vCPUs (AMD EPYC), summing to 2.9 min.", "Its runs, timed or not, include those on the perfect crystal, and the semilocal search for the defect's structures."]}}